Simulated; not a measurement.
{"formula": "Pd3RhSe8", "space_group": "R-3m", "property": "relaxed structure and formation energy", "method": {"name": "r²SCAN+rVV10", "program": "dft", "known_error": "On layered crystals in our tests, it missed measured formation enthalpies by 0.08 eV per atom and volumes by 1.9% on average. Its competing phases and elements may have used any of our builds. Put on one zero, their energies agreed within 0.13 meV per atom in nine of ten, but about one magnetic run in fifty ended in another state."}, "notes": ["A learned potential took the relaxation's first steps, and DFT finished it. No distortion of lower symmetry was looked for, except any that an order of spins or orbitals brings, so the crystal may be unstable against one.", "The hull is built from a list of measured and predicted phases of these elements, in the same method. Most of those were relaxed by a learned potential and then loosely by DFT, which in a few left the potential's cell as it was.", "In our tests the cohesive energies of 22 transition metals missed by 0.4 eV per atom on average, and a compound carries its elements' errors in proportion.", "The states at the Fermi level are averaged over about 0.1 eV.", "A label such as Se1 counts that element's sites, in the structure's order.", "The formation energy is relative to fcc Pd (ferromagnetic in r²SCAN+rVV10, unlike the real metal; the moments lower that metal by about 10 meV per Pd atom), fcc Rh and trigonal Se.", "Our list of phases has no other structure of this formula, so none was compared."], "values": {"formation_energy_eV_per_atom": -0.323, "energy_above_hull_meV_per_atom": 53, "cohesive_energy_eV_per_atom": 3.72, "band_gap_eV": 0.0, "states_at_fermi_level_per_eV_per_atom": 0.3, "unenhanced_sommerfeld_coefficient_mJ_per_K2_per_mol_of_atoms": 0.72, "density_g_per_cm3": 6.79, "volume_Å3_per_atom": 21.48, "magnetic_order": "none", "dimensions_of_bonding": 2, "is_polar": false, "nearest_neighbours_Å": {"Rh–Se": 2.48, "Pd–Se": 2.5}, "neighbours": {"Pd": "6 Se (2 at 2.50 and 4 at 2.51 Å) [PdSe₆ octahedron, angles 84 to 96°]", "Rh": "6 Se at 2.48 Å [RhSe₆ octahedron, angles 85 to 95°]", "Se1": "3 Pd at 2.50 Å", "Se2": "1 Rh at 2.48 Å and 2 Pd at 2.51 Å"}, "shortest_distances_of_other_pairs_Å": {"Pd–Pd": 3.68, "Pd–Rh": 3.68}, "lowest_mixture_of_other_formulas": [{"formula": "PdSe2", "space_group": "P-3m1", "share_of_atoms": 0.583, "formation_energy_eV_per_atom": -0.323, "structure_is_by_analogy": true}, {"formula": "Rh3Se8", "space_group": "R-3", "share_of_atoms": 0.306, "formation_energy_eV_per_atom": -0.474, "structure_is_from": "the Materials Project"}, {"formula": "PdSe", "space_group": "P4_2/m", "share_of_atoms": 0.111, "formation_energy_eV_per_atom": -0.378, "structure_is_from": "the Materials Project"}], "energy_above_that_mixture_meV_per_atom": 53}, "structure": {"cell": {"a": 7.362, "c": 16.472}, "sites": [["Pd", "9d", 0.5, 0, 0.5], ["Rh", "3b", 0, 0, 0.5], ["Se", "6c", 0, 0, 0.2464], ["Se", "18h", 0.1647, 0.8353, 0.5797]], "relaxed_in": "r²SCAN+rVV10", "before_relaxation": {"source": "a calculated one from the Alexandria database", "space_group": "R-3m", "cell": {"a": 7.502, "c": 16.796}, "sites": [["Pd", "9d", 0.5, 0, 0.5], ["Rh", "3b", 0, 0, 0.5], ["Se", "6c", 0, 0, 0.2437], ["Se", "18h", 0.1644, 0.8356, 0.5772]]}}, "notes_on_the_results": {"notes": ["Through its 6 Se, Pd shares edges with 4 Pd and 2 Rh. Through its 6 Se, Rh shares edges with 6 Pd.", "The strongest bonds, judged by their lengths, form layers, and the shortest contact between those is Se–Se at 3.55 Å.", "The PdSe₂ in the mixture lies 9 meV per atom below a measured form, which is in space group Pbca (COD 1539273).", "No lower state came from starting with parallel spins."]}, "run_times": {"relaxation_and_ground_state": ["The learned potential PET-MAD, first guess at the structure, which DFT may not use (12 atoms): 14 s on 4 vCPUs (Intel Xeon).", "r²SCAN+rVV10 single point, 4 runs (12 atoms): from 12 s (5×5×5 k-mesh, light settings) to 23 s (5×5×5 k-mesh, spin-polarised, light settings) on 4 vCPUs (AMD EPYC), summing to 67 s.", "r²SCAN+rVV10 relaxation, 2 runs (12 atoms): 12 s (7×7×7 k-mesh, 3 steps) and 16 s (175 k-points, 6 steps) on 16 vCPUs (AMD EPYC).", "r²SCAN+rVV10 single point with band energies (12 atoms, 243 k-points, bands at 111 k-points): 16 s on 16 vCPUs (AMD EPYC).", "Together these used 17 vCPU-minutes."]}}